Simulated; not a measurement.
{"property": "migration barrier of a dopant or an impurity", "host": "WS2", "host_structure": "bulk 2H", "guest": "B", "defect": "interstitial B", "charge": -1, "unpaired_electrons": 0, "choice_of_charge": "A rough first look in r²SCAN tried the charges +3, +1 and −1. This one was taken as the lowest of those over part of the gap. It needn't be the stable one at a given Fermi level.", "definition": "The highest point of the lowest path that was found on which the guest can travel without end in at least one direction, counted from the defect's lowest form (a form is a relaxed local minimum), at a fixed charge and spin. As for diffusion in equilibrium, the path needn't pass through that form, though a guest that starts there has to get out of it first. The guest may take a host atom's site while that atom stays beside it (within 3.3 Å for the lowest form, unless the path has a lower one, and about 4.7 Å on the way, or 0.3 Å more in the larger cell). It leaves out the energy to form the defect, and any trapping at others.", "method": "Plane-wave PAW DFT in our DFT code, on the host's measured lattice (Schutte et al., 1987, doi:10.1016/0022-4596(87)90057-0), with the supercell fixed and all atoms free, but for one far atom in each layer, whose two coordinates along the layer were fixed to keep the layers in register. Forms were relaxed from many starts and joined by climbing-image elastic bands, in r²SCAN at 420 eV, in 72 sites with one mean-value k-point. The search then went on from its low forms and hops in 192 sites with one mean-value k-point. In all it took 152 relaxations and 143 bands in r²SCAN. r²SCAN's barrier is from single points on the deciding structures, at 520 eV with 2×2×2 k-points. HSE06's adds to each of those the change from r²SCAN to HSE06 in the 72-site cell, where both relaxed the forms and the bands. HSE06 had no search of its own. The barrier has no spin polarisation. Single points at 420 eV, with the searches' k-points, then tested the lowest form and the highest saddle against r²SCAN's triplet and, if that lay under 2.5 eV above, against a start with opposite spins. Warnings about magnetism can come from those. A charged cell has a uniform background, and no correction, which would nearly cancel in a barrier. There is no zero-point, thermal, spin–orbit or added dispersion term.", "known_errors": "Against measured barriers of interstitials, r²SCAN missed 13 in covalent semiconductors, mostly silicon, by 0.11 eV on average (at worst 0.75 too low); 5 of H, Li and He in TiO₂, SnO₂ and In₂O₃ by 0.42 eV on average (at worst 1.15 too low); and 10 loosely measured ones, most in nitrides, by 0.43 eV on average (at worst 1.15 too low). HSE06 did about as well. None was of a halogen or in HfO₂, ZrO₂ or Al₂O₃, and a measured barrier can include trapping or be along a harder direction. The search can miss a lower form or path. A second one, with other random starts and twice the effort, moved 3 of 97 barriers by over 0.1 eV. VASP, on the same structures, came within 0.02 eV of 18 r²SCAN barriers of closed-shell defects in hosts with a gap, on average, and 0.11 at worst.", "migration_barrier_eV": {"r2SCAN": 1.57, "HSE06": 1.76}, "r2SCAN_barrier_is_for_travel": "within the (0 0 1) plane", "directions": {"about": "These are r²SCAN's as relaxed, and those by extent count from form A. Directions and planes are in the conventional cell, and stand for their equivalents, which together may span more dimensions than one path does. All but the lowest had a lighter search, and so are upper bounds.", "r2SCAN_barriers_by_extent_of_travel_eV": {"within the (0 0 1) plane": 1.58, "in all three dimensions": 2.07}}, "path": {"about": "Structures and energies here are r²SCAN's as relaxed, before the final single points, and energies count from form A. A letter stands for all of a form's copies by symmetry, and a hop may be taken either way. Up to five of the lowest forms are listed, with those on the path. Other atoms than those named may lie well off their sites.", "forms": {"A": {"r2SCAN_energy_eV": 0.0, "is": "B 0.6 Å from a site of S, with a displaced S atom 1.7 Å from it. Nearest to the guest are 1 S at 1.69 Å."}, "B": {"r2SCAN_energy_eV": 0.99, "is": "B between the sites. Nearest to the guest are 3 W at 2.07 to 2.09 Å and 6 S at 2.36 to 2.40 Å."}, "C": {"r2SCAN_energy_eV": 1.28, "is": "B between the sites. Nearest to the guest are 3 S at 1.82 to 1.91 Å and 1 W at 2.06 Å."}, "D": {"r2SCAN_energy_eV": 1.3, "is": "B between the sites. Nearest to the guest are 2 S at 1.82 Å and 1 W at 2.06 Å."}, "E": {"r2SCAN_energy_eV": 1.32, "is": "B between the sites. Nearest to the guest are 3 S at 1.83 to 1.98 Å and 1 W at 2.09 Å."}, "F": {"r2SCAN_energy_eV": 1.49, "is": "B between the sites. Nearest to the guest are 3 S at 1.77 to 2.04 Å."}}, "hops": [{"hop": 1, "between": ["E", "C"], "largest_moves": "W by 0.4 Å", "r2SCAN_energies_along_it_eV": [1.32, 1.33, 1.35, 1.29, 1.27]}, {"hop": 2, "between": ["E", "D"], "largest_moves": "B by 0.6 Å", "r2SCAN_energies_along_it_eV": [1.32, 1.33, 1.32, 1.3, 1.3]}, {"hop": 3, "between": ["D", "F"], "largest_moves": "B by 0.8 Å", "r2SCAN_energies_along_it_eV": [1.3, 1.37, 1.55, 1.49, 1.49, 1.49]}, {"hop": 4, "between": ["F", "F"], "largest_moves": "S by 0.6 Å", "r2SCAN_energies_along_it_eV": [1.51, 1.54, 1.58, 1.54, 1.52], "is_the_highest": true}], "a_sequence_of_hops_that_repeats": [1, 2, 3, 4, 3, 2, 1], "at_the_highest_saddle": "Nearest to the guest are 3 S at 1.76 to 1.95 Å.", "r2SCAN_top_of_the_lowest_path_found_that_passes_through_A_as_relaxed_eV": 1.66, "in_HSE06": "Its value is from another path than this one, which comes close in r²SCAN."}, "r2SCAN_as_relaxed_by_sites_in_the_supercell_eV": {"72": 1.58, "192": 1.58, "72, for the larger cell's form and saddle": 1.55}, "structures": {"about": "The cells are the host's measured ones. The atoms are those within 4.5 Å of the guest, in Å from it, as r²SCAN relaxed them. The saddle needn't lie beside the lowest form.", "space_group": "P6_3/mmc (194)", "conventional_cell_ang": [[3.153, 0.0, 0.0], [-1.577, 2.731, 0.0], [0.0, 0.0, 12.323]], "supercell_ang": [[12.612, 0.0, 0.0], [-6.306, 10.922, 0.0], [0.0, 0.0, 24.646]], "lowest_form": ["B 0.00 0.00 0.00", "S -0.01 0.94 -1.41", "W 1.61 -0.62 1.26", "W -1.61 -0.63 1.26", "W 0.00 2.10 1.02", "S 0.00 0.36 2.75", "S 1.56 -2.37 -0.39", "S -1.56 -2.37 -0.39", "S 3.09 0.30 -0.40", "S -3.09 0.30 -0.41", "S 1.62 3.10 -0.46", "S -1.62 3.10 -0.46", "W 0.00 -3.33 1.17", "S 1.57 -0.52 -3.61", "W -3.16 2.14 1.11", "W 3.16 2.14 1.11", "S -1.57 -0.52 -3.62", "S 1.59 -2.47 2.76", "S -1.59 -2.47 2.76", "S -3.20 0.37 2.73", "S 3.20 0.37 2.73", "S 1.55 3.04 2.63", "S -1.55 3.04 2.63", "S 0.00 2.28 -3.72"], "highest_saddle": ["B 0.00 0.00 0.00", "S -1.49 0.85 -0.37", "S 0.40 -1.90 0.06", "S 1.85 0.60 0.07", "W -1.09 -1.09 1.78", "W 0.40 1.49 1.78", "W 2.00 -1.15 1.76", "S -1.21 -1.12 -2.92", "S 0.36 1.61 -2.92", "S 0.39 3.36 0.21", "S -2.71 -2.03 0.22", "S -1.19 0.69 3.32", "W -2.75 1.58 1.71", "S 1.94 -1.12 -2.91", "S 0.40 -2.05 3.34", "S 1.98 0.68 3.34", "S 3.56 -2.06 0.18", "W 3.52 1.60 1.78", "W 0.37 -3.86 1.79", "S -2.81 1.62 -2.96", "S -4.37 0.69 0.16", "S -2.78 3.44 0.17"]}, "warnings_in_any_run_including_those_set_aside": {"cutoff_below_recommended": "The cutoff of 420 eV is below the recommended 500 eV.", "lost_moment": "An atom or the cell lost its initial magnetic moment.", "neb_electronic_states": "The barrier may be based on energies from two different electronic states.", "neb_end_point": "The last end point has a residual force of 0.414 eV/Å, so the barrier from this end point is underestimated.", "barrier_in_doubt": "The path is highest at an end point, so it has no barrier, to the accuracy of force_tolerance.", "gap_may_close": "The band gap may be spurious or overestimated because this calculation uses exact exchange with too few k-points."}, "run_times": ["a first look at one charge, with several r²SCAN relaxations side by side, in our DFT code (73 atoms): 433 s on 16 vCPUs (AMD EPYC).", "a stretch of the search, which is many r²SCAN relaxations and elastic bands, in our DFT code, 8 runs (73 to 193 atoms): 2,447 to 7,143 s each on 16 vCPUs (AMD EPYC).", "r²SCAN single point, in our DFT code, 2 runs (73 atoms): 19 to 20 s each on 16 vCPUs (AMD EPYC).", "r²SCAN single point, at the higher cutoff and on the finer mesh, in our DFT code, 6 runs (193 atoms): 214 to 273 s each on 16 vCPUs (AMD EPYC).", "relaxations in r²SCAN and then in HSE06, in our DFT code (73 atoms): 89 s on 16 vCPUs (AMD EPYC).", "elastic bands in r²SCAN and then in HSE06, with their ends' relaxations, in our DFT code, 5 runs (73 atoms): 478 to 841 s each on 16 vCPUs (AMD EPYC).", "HSE06 single point, in our DFT code (73 atoms): 103 s on 16 vCPUs (AMD EPYC).", "r²SCAN single points that test a closed shell against spin-polarised states, in our DFT code (193 atoms): 463 s on 16 vCPUs (AMD EPYC).", "r²SCAN and HSE06 single points that test a closed shell against spin-polarised states, in our DFT code, 2 runs (73 atoms): 374 to 474 s each on 16 vCPUs (AMD EPYC)."]}